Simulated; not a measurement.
{"formula": "Ti2Co3Ni3", "space_group": "Pmmm", "property": "plasma frequency and Fermi velocity", "method": {"name": "r²SCAN", "program": "The DFT code and BoltzTraP2 26.3.1", "known_error": "In our tests on 28 metals, its plasma frequencies missed the measured ones by 13% in the median and were mostly too high, most of all in the magnets Fe and FeSn, at 1.7 and 2.6 times the measured."}, "notes": ["BoltzTraP2 interpolated the bands from 905 irreducible k-points. The sums over the Fermi surface are at 300 K, without spin–orbit coupling. The plasma frequency is Drude's, unscreened. All electrons are taken to have one mean free path λ, which isn't calculated. Correlations that make electrons heavier are left out.", "These are the figures of the magnetic order that is given, and can change much with that order.", "The remaining notes are on the crystal's structure and ground state.", "r²SCAN puts the magnetic metals Cr, Fe and Co too low in energy beside many of their compounds, so one that has been made can seem unstable, most of all where that element is among its competing phases.", "r²SCAN can give a metal moments that are too large, or that the real one lacks, and can choose the wrong order."], "values": {"plasma_frequency_eV": 3.33, "rms_fermi_velocity_1e5_m_per_s": 3.93, "resistivity_times_mean_free_path_1e-16_ohm_m2": 20.8, "lowest_plasma_frequency_eV": 3.18, "highest_plasma_frequency_eV": 3.41, "resistivity_times_mean_free_path_along_best_axis_1e-16_ohm_m2": 19.3, "resistivity_times_mean_free_path_along_worst_axis_1e-16_ohm_m2": 23.4, "spin_polarisation_of_current_percent": -14}, "structure": {"cell": {"a": 3.59, "b": 3.535, "c": 7.217}, "sites": [["Ti", "2q", 0, 0, 0.2467], ["Co", "1b", 0.5, 0, 0], ["Co", "2t", 0.5, 0.5, 0.2478], ["Ni", "1d", 0.5, 0, 0.5], ["Ni", "1e", 0, 0.5, 0], ["Ni", "1g", 0, 0.5, 0.5]], "relaxed_in": "r²SCAN", "starting_structure": "a calculated one from the Alexandria database"}, "ground_state": {"method": "r²SCAN", "program": "dft", "energy_above_hull_meV_per_atom": 22, "magnetic_order": "ferromagnetic"}, "notes_on_the_results": {"notes": ["The plasma frequency is 3.41 eV along a, 3.39 along b and 3.18 along c, with a root mean square of 3.33.", "The resistivity times λ is 19.3 × 10⁻¹⁶ Ω m² along b, 20.0 along a and 23.4 along c, with a harmonic mean of 20.8.", "The mean plasma frequency is 2.18 eV for the majority spin and 2.52 eV for the minority spin, which add in squares. In these sums the two spins have 0.03 and 0.28 states per eV and atom, with root-mean-square velocities of 7.86 and 3.15 × 10⁵ m/s. With one relaxation time, the current's spin polarisation is 14%, in favour of the minority spin."]}, "run_times": {"this_property": ["r²SCAN single point with band energies, 6 runs (8 atoms, 968 k-points, spin-polarised): from 17 s (bands at 150 k-points) to 28 s (bands at 320 k-points) on 16 vCPUs (AMD EPYC), summing to 2.3 min.", "BoltzTraP2, band interpolation and Boltzmann transport, 3 runs (8 atoms, 13 bands): from 15 s (384 irreducible k-points) to 22 s (905 irreducible k-points) on 4 vCPUs (AMD EPYC), summing to 54 s.", "Together these used 41 vCPU-minutes."]}}